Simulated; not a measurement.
{"material": "amorphous SiO₂/largely crystalline HfO₂ with an oxide layer of 75% Ge and 25% Sr", "family": "dipole layers between amorphous silica and largely crystalline hafnia", "design": {"dopant": "Ge", "codopant": "Sr", "share": 25}, "added_cations_1e14_per_cm2": {"Ge": 5.44, "Sr": 1.81}, "method": "Learned potentials made this structure. NEP89 quenched the two films, and PET-MAD relaxed them, and then, with every mass set to 25 u, melted the middle of the stack at 5000 K, held it at 3200 K for 4.5 ps, cooled it to 1400 K in 9 ps and then to 100 K, and relaxed it. r²SCAN at 500 eV (PAW, Γ point, dipole correction) then relaxed it for up to 12 steps, towards 0.12 eV/Å. Atoms tagged 0 stayed where the potentials put them, and those tagged 2 moved as one body. The undoped stacks' and crystalline oxides' values were calculated beforehand in the DFT code, with the same PAW files. A threshold shift is the vacuum step of a blank, which is the same stack with a layer of HfO₂, less this stack's.", "check_against_measurements": "This method missed its check: for six elements, differences between mean shifts were 0.32 V off, where 0.25 was allowed and predicting no change gives 0.44. That supports a large change's direction, and not its size. The other quantities are unchecked. No measured shift was compared for Ge. Measured with Sr alone, in other stacks: the most negative of five caps of unknown dose (Kirsch et al., Applied Physics Letters, 2008), whose shifts were 0.25 to 0.6 V in size (Sivasubramani et al., VLSI Symposium 2007).", "limits": "There is no silicon channel, gate metal or fixed charge, and the layer was put at the interface by hand. The potentials have no explicit long-range electrostatics. PET-MAD's energies favour large dipoles more than r²SCAN's do, so it probably exaggerates differences between layers. The slab's free faces can set its gap. The melt's height is fixed by an assumed volume for each oxide, which the added thickness mostly repeats.", "note": "This is one small glass. Its step scatters from glass to glass by 0.6 to 1.2 V, depending on the layer, so only the mean of many is a prediction. A state's shares are as the DFT code divides it among the atoms, and another division would give other shares.", "zero_of_the_shifts": "The blank only adds HfO₂ to HfO₂, which should shift nothing, yet its vacuum step lies 0.26 ± 0.05 V from that of the stack with no layer, for an unknown cause. So the zero of these shifts is unsure by about that much, and those from the blank were mostly more negative than the measured ones.", "threshold_shift_of_all_cells_V": {"mean": -0.5, "standard_error": 0.07, "cells": 128, "mean_from_the_stack_with_no_layer": -0.235}, "r2SCAN": {"vacuum_step_hafnia_less_silica_eV": -2.013, "slab_gap_eV": 3.299, "highest_filled_state_shares": {"Si": 0.04, "O": 0.94, "Hf": 0.0, "Sr": 0.01, "Ge": 0.0}, "lowest_empty_state_shares": {"Si": 0.01, "O": 0.57, "Hf": 0.18, "Sr": 0.01, "Ge": 0.23}, "threshold_shift_V": 0.234, "largest_force_left_eV_per_angstrom": 0.119, "dopants": {"Ge": {"effective_coordination_number": 4.1, "oxygen_bond_angstrom": 1.767, "share_of_its_oxygens_on_Si": 0.15, "share_of_its_oxygens_on_Hf": 0.65}, "Sr": {"effective_coordination_number": 5.47, "oxygen_bond_angstrom": 2.604, "share_of_its_oxygens_on_Si": 0.33, "share_of_its_oxygens_on_Hf": 0.58}}, "Si_O_Si_bridges": 46, "oxygens_on_one_Si": 5, "O_O_bonds": 0}, "structure_from_the_learned_potentials": {"cell_angstrom": [10.5, 10.5, 29.0], "elements": "Si O O Si O O O O O O O O O O Si O O O O Si O Si O Si O O O Si O O Si O Si Si O O O O O Si O O Si Si Si Si Si O O O O O O Si Si O O O Si Si Si Si O O O O O O Si Si O O O O O Hf O O Hf Hf O O O Hf Hf O Hf O Hf O O Hf O O O O O O O O O O Hf Hf O Hf O Hf Hf Hf O O Hf O O O O O O O O Hf O O O O O O Hf O O Hf O Hf Hf O Hf O Hf Hf Hf O O O O O O O O Sr O O O Ge Sr O O O Ge Ge O Ge O Ge Ge O", "tags": "0110000011001011011111110101001001100110111010111110011011000011000001101222211212122212221112222212212111211111211122111211212112221111222121221111111111111111111111", "positions_angstrom": [[5.218, 5.362, 7.921], [4.769, 2.348, 11.744], [8.136, 3.756, 9.159], [4.324, 3.213, 6.032], [1.137, 1.319, 5.847], [6.629, 0.207, 6.05], [0.399, 10.289, 8.002], [4.559, 6.758, 7.362], [0.225, 3.896, 9.482], [2.527, 1.459, 12.554], [2.836, 3.386, 5.39], [2.194, 7.564, 6.577], [1.03, 8.512, 9.946], [7.838, 1.337, 8.167], [1.754, 3.461, 9.222], [9.198, 5.963, 10.088], [4.456, 1.588, 6.16], [9.122, 9.282, 9.815], [6.44, 6.789, 11.585], [9.441, 1.804, 11.692], [5.486, 5.387, 9.498], [4.459, 9.784, 9.366], [3.773, 0.159, 10.528], [6.432, 2.626, 11.938], [0.028, 6.51, 5.429], [9.413, 0.253, 12.196], [10.154, 7.907, 7.583], [1.081, 7.948, 11.478], [5.563, 3.87, 5.156], [4.366, 4.037, 7.454], [1.652, 2.778, 12.905], [4.326, 9.26, 6.209], [7.028, 4.199, 5.857], [9.404, 4.8, 9.047], [10.065, 8.219, 12.064], [3.38, 8.829, 8.574], [7.637, 2.713, 6.066], [5.515, 8.82, 10.157], [5.047, 8.688, 12.816], [1.472, 2.885, 6.126], [3.869, 7.166, 14.814], [7.512, 9.056, 11.927], [6.082, 8.39, 11.603], [0.607, 7.782, 6.259], [2.56, 5.293, 11.216], [0.201, 0.11, 6.38], [9.028, 9.35, 11.453], [9.394, 1.64, 10.096], [0.215, 2.617, 12.196], [6.45, 2.186, 13.633], [4.021, 5.907, 11.583], [1.792, 2.91, 7.718], [9.182, 0.542, 6.069], [5.523, 5.529, 11.09], [7.99, 2.188, 9.483], [9.522, 5.233, 7.479], [6.298, 4.33, 11.858], [2.582, 4.824, 9.66], [10.381, 8.952, 8.815], [7.81, 1.194, 6.565], [5.103, 0.162, 6.602], [3.623, 8.076, 7.148], [2.478, 2.318, 10.114], [6.719, 1.88, 10.449], [5.194, 0.178, 8.209], [0.514, 9.245, 5.545], [6.644, 5.122, 7.152], [0.252, 3.848, 5.653], [9.777, 5.136, 5.892], [3.461, 1.596, 11.206], [1.375, 6.357, 11.491], [8.309, 4.967, 5.17], [10.419, 2.819, 16.669], [5.379, 8.523, 22.02], [5.38, 5.804, 21.835], [1.882, 7.058, 23.417], [1.881, 5.805, 21.835], [8.675, 9.524, 18.282], [8.788, 5.941, 19.797], [5.377, 1.803, 23.409], [9.996, 7.197, 18.885], [3.627, 0.51, 23.773], [3.855, 9.667, 20.13], [7.128, 9.641, 22.306], [0.129, 4.396, 22.323], [1.876, 3.278, 22.027], [6.936, 8.574, 18.437], [7.125, 2.95, 23.843], [8.876, 1.803, 23.411], [8.878, 3.281, 22.03], [0.871, 0.462, 15.273], [3.656, 3.202, 17.592], [7.1, 9.869, 20.202], [7.128, 8.205, 23.839], [1.872, 0.554, 21.822], [8.883, 5.809, 21.841], [8.875, 0.556, 21.822], [1.881, 8.525, 22.019], [0.283, 5.154, 17.276], [0.126, 2.95, 23.844], [5.377, 0.552, 21.821], [1.37, 5.914, 14.911], [3.628, 4.393, 22.316], [3.618, 8.588, 18.463], [0.13, 4.776, 19.969], [5.505, 5.738, 19.705], [3.63, 8.206, 23.838], [1.818, 5.914, 19.341], [7.316, 3.388, 18.279], [0.09, 4.353, 15.258], [7.152, 4.495, 20.179], [3.572, 5.23, 20.006], [5.38, 7.057, 23.418], [1.93, 7.917, 19.433], [5.122, 7.231, 18.413], [5.505, 4.384, 18.153], [7.125, 0.508, 23.778], [3.632, 5.762, 23.79], [2.327, 9.688, 17.373], [10.475, 0.586, 17.944], [9.15, 5.873, 15.014], [3.63, 9.641, 22.302], [6.999, 3.185, 16.274], [10.496, 8.352, 16.552], [7.13, 5.762, 23.796], [1.927, 3.686, 18.493], [8.88, 8.528, 22.028], [9.3, 2.691, 19.025], [8.884, 0.548, 19.614], [5.379, 3.277, 22.024], [0.137, 5.762, 23.799], [1.875, 1.803, 23.41], [3.25, 1.687, 16.435], [5.33, 0.584, 19.713], [9.375, 6.795, 16.725], [8.348, 5.139, 17.976], [0.13, 9.643, 22.304], [0.124, 0.508, 23.779], [8.882, 7.06, 23.424], [0.4, 9.049, 18.371], [7.128, 4.395, 22.321], [4.342, 2.117, 19.073], [3.626, 2.951, 23.839], [0.134, 8.206, 23.837], [9.042, 3.421, 14.375], [8.21, 2.788, 12.079], [3.81, 4.671, 16.084], [3.457, 9.889, 14.745], [2.215, 8.561, 12.507], [8.713, 5.406, 12.253], [2.662, 6.688, 17.485], [5.356, 9.811, 18.057], [7.069, 1.605, 19.115], [3.534, 8.518, 13.665], [6.119, 5.635, 15.938], [10.439, 9.874, 20.203], [7.484, 7.484, 16.845], [7.164, 7.109, 19.858], [7.719, 2.402, 14.83], [2.486, 0.223, 15.912], [2.336, 4.085, 12.236], [10.113, 1.084, 16.304], [8.517, 0.963, 15.593], [0.136, 3.642, 18.327], [2.809, 6.094, 15.808], [1.433, 3.132, 14.438]]}, "structure_after_r2SCAN": {"cell_angstrom": [10.5, 10.5, 29.0], "elements": "Si O O Si O O O O O O O O O O Si O O O O Si O Si O Si O O O Si O O Si O Si Si O O O O O Si O O Si Si Si Si Si O O O O O O Si Si O O O Si Si Si Si O O O O O O Si Si O O O O O Hf O O Hf Hf O O O Hf Hf O Hf O Hf O O Hf O O O O O O O O O O Hf Hf O Hf O Hf Hf Hf O O Hf O O O O O O O O Hf O O O O O O Hf O O Hf O Hf Hf O Hf O Hf Hf Hf O O O O O O O O Sr O O O Ge Sr O O O Ge Ge O Ge O Ge Ge O", "tags": "0110000011001011011111110101001001100110111010111110011011000011000001101222211212122212221112222212212111211111211122111211212112221111222121221111111111111111111111", "positions_angstrom": [[5.218, 5.362, 7.921], [4.594, 2.473, 11.55], [8.088, 3.802, 9.181], [4.324, 3.213, 6.032], [1.137, 1.319, 5.847], [6.629, 0.207, 6.05], [0.399, 10.289, 8.002], [4.559, 6.758, 7.362], [0.163, 3.931, 9.476], [2.431, 1.5, 12.576], [2.836, 3.386, 5.39], [2.194, 7.564, 6.577], [1.022, 8.495, 9.91], [7.838, 1.337, 8.167], [1.668, 3.452, 9.214], [9.156, 6.034, 10.044], [4.456, 1.588, 6.16], [9.112, 9.29, 9.804], [6.337, 6.813, 11.627], [9.338, 1.789, 11.684], [5.455, 5.425, 9.499], [4.426, 9.811, 9.361], [3.697, 0.173, 10.515], [6.262, 2.636, 11.815], [0.028, 6.51, 5.429], [9.385, 0.242, 12.18], [10.154, 7.907, 7.583], [1.018, 7.93, 11.426], [5.563, 3.87, 5.156], [4.366, 4.037, 7.454], [1.52, 2.81, 12.904], [4.326, 9.26, 6.209], [7.028, 4.199, 5.857], [9.36, 4.844, 9.037], [10.024, 8.208, 12.04], [3.38, 8.829, 8.574], [7.637, 2.713, 6.066], [5.475, 8.86, 10.177], [5.004, 8.754, 12.839], [1.472, 2.885, 6.126], [3.606, 7.224, 14.682], [7.479, 9.058, 11.916], [6.032, 8.429, 11.617], [0.607, 7.782, 6.259], [2.494, 5.275, 11.204], [0.201, 0.11, 6.38], [8.997, 9.345, 11.435], [9.315, 1.664, 10.092], [0.076, 2.658, 12.202], [6.159, 2.137, 13.454], [3.946, 5.904, 11.593], [1.792, 2.91, 7.718], [9.182, 0.542, 6.069], [5.442, 5.557, 11.083], [7.928, 2.226, 9.456], [9.522, 5.233, 7.479], [6.22, 4.348, 11.831], [2.563, 4.765, 9.667], [10.381, 8.952, 8.815], [7.81, 1.194, 6.565], [5.103, 0.162, 6.602], [3.623, 8.076, 7.148], [2.247, 2.254, 10.128], [6.59, 1.931, 10.336], [5.194, 0.178, 8.209], [0.514, 9.245, 5.545], [6.644, 5.122, 7.152], [0.252, 3.848, 5.653], [9.777, 5.136, 5.892], [3.308, 1.605, 11.172], [1.321, 6.35, 11.45], [8.309, 4.967, 5.17], [10.06, 2.892, 16.459], [4.856, 8.672, 21.721], [4.858, 5.953, 21.537], [1.36, 7.207, 23.118], [1.359, 5.954, 21.537], [8.179, 9.614, 17.99], [8.288, 6.054, 19.498], [4.854, 1.952, 23.11], [9.531, 7.285, 18.605], [3.104, 0.659, 23.475], [3.34, 9.813, 19.851], [6.605, 9.79, 22.007], [-0.393, 4.545, 22.024], [1.354, 3.427, 21.728], [6.431, 8.678, 18.115], [6.603, 3.099, 23.544], [8.353, 1.952, 23.112], [8.356, 3.43, 21.731], [0.553, 0.562, 15.008], [3.203, 3.317, 17.397], [6.585, 9.976, 19.902], [6.605, 8.354, 23.54], [1.35, 0.703, 21.523], [8.36, 5.958, 21.543], [8.353, 0.705, 21.524], [1.358, 8.674, 21.72], [-0.166, 5.257, 17.053], [-0.396, 3.098, 23.546], [4.854, 0.701, 21.522], [1.011, 6.031, 14.66], [3.106, 4.542, 22.017], [3.13, 8.698, 18.213], [-0.378, 4.874, 19.706], [5.006, 5.845, 19.398], [3.108, 8.355, 23.539], [1.306, 6.033, 19.054], [6.845, 3.485, 18.009], [-0.227, 4.448, 15.078], [6.66, 4.613, 19.891], [3.075, 5.338, 19.706], [4.857, 7.206, 23.119], [1.446, 8.024, 19.172], [4.624, 7.352, 18.154], [5.048, 4.487, 17.86], [6.603, 0.657, 23.479], [3.11, 5.91, 23.492], [1.856, 9.776, 17.102], [10.033, 0.661, 17.699], [8.82, 5.988, 14.738], [3.107, 9.79, 22.003], [6.604, 3.234, 16.023], [10.009, 8.471, 16.281], [6.607, 5.911, 23.497], [1.458, 3.772, 18.269], [8.357, 8.676, 21.729], [8.813, 2.782, 18.753], [8.385, 0.643, 19.307], [4.857, 3.426, 21.725], [-0.386, 5.911, 23.5], [1.353, 1.952, 23.111], [2.898, 1.759, 16.281], [4.839, 0.696, 19.416], [8.893, 6.908, 16.44], [7.884, 5.236, 17.682], [-0.392, 9.792, 22.005], [-0.398, 0.657, 23.48], [8.359, 7.209, 23.125], [-0.08, 9.137, 18.098], [6.606, 4.544, 22.022], [3.886, 2.301, 18.922], [3.104, 3.1, 23.54], [-0.389, 8.355, 23.539], [8.704, 3.532, 14.26], [8.051, 2.7, 12.048], [3.393, 4.748, 15.866], [3.253, 9.962, 14.653], [2.164, 8.618, 12.372], [8.586, 5.408, 12.172], [2.196, 6.783, 17.234], [4.844, 9.925, 17.766], [6.578, 1.679, 18.77], [3.423, 8.615, 13.561], [5.702, 5.675, 15.547], [9.915, 9.964, 19.923], [6.989, 7.555, 16.542], [6.683, 7.222, 19.536], [7.402, 2.445, 14.635], [2.154, 0.321, 15.679], [2.241, 4.096, 12.244], [9.788, 1.166, 16.05], [8.206, 1.01, 15.335], [-0.324, 3.726, 18.1], [2.436, 6.186, 15.579], [1.206, 3.222, 14.413]]}, "run_times": ["melt and quench of 2 cells with the learned potential PET-MAD, 64 runs (166 atoms): 2,012 to 7,295 s each on 4 vCPUs (AMD EPYC, Intel Xeon).", "r²SCAN relaxation, 128 runs (166 atoms): 103 to 1,021 s each on 16 vCPUs (AMD EPYC, Intel Xeon).", "HSE06 single point, 4 runs (166 atoms): 735 to 802 s each on 16 vCPUs (AMD EPYC, Intel Xeon)."]}